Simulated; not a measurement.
{"formula": "C17H13FO4S", "space_group": "P-1", "property": "relaxed structure and formation energy", "method": {"name": "r²SCAN+rVV10", "program": "dft", "known_error": "On molecular and organic crystals with hydrogen in our tests, none with a Hubbard U, it put 14 formation energies 0.1 eV per atom below their measured enthalpies, and made volumes 5% too small, on average. Its competing phases and elements may have used any of our builds. Put on one zero, their energies agreed within 0.13 meV per atom in nine of ten, but about one magnetic run in fifty ended in another state."}, "notes": ["The hull is built from a list of measured and predicted phases of these elements, in the same method. Most of those were relaxed by a learned potential and then loosely by DFT, which in a few left the potential's cell as it was.", "The formation energy leaves out zero-point energy, which matters with so much hydrogen.", "The cohesive energy is relative to free atoms, and not to free molecules.", "An organic compound can lie far above the hull and still keep, since its bonds change only over high barriers.", "The groups are judged by their atoms' distances, and leave out bonds to metals.", "A label such as C1 counts that element's sites, in the structure's order.", "The formation energy is relative to graphite, H₂ molecules, O₂ molecules, orthorhombic S₈ and F₂ molecules.", "Our list of phases has no other structure of this formula, so none was compared.", "In a crystal of molecules, the gap in r²SCAN+rVV10 was typically 35 to 45% narrower than by G₀W₀ in our tests."], "values": {"formation_energy_eV_per_atom": -0.214, "energy_above_hull_meV_per_atom": 278, "cohesive_energy_eV_per_atom": 5.12, "band_gap_eV": 2.21, "gap_is_direct": false, "least_direct_gap_eV": 2.29, "density_g_per_cm3": 1.66, "volume_Å3_per_atom": 9.24, "magnetic_order": "none", "covalent_groups_of_non_metals_per_formula_unit": {"C17H13FO4S": 1}, "dimensions_of_bonding": 0, "is_polar": false, "nearest_neighbours_Å": {"C–H": 1.08, "C–F": 1.35, "C–O": 1.36, "C–C": 1.37, "O–S": 1.5}, "neighbours": {"C1": "3 H at 1.09 Å and 1 C at 1.52 Å", "C2, C3, C5, C14, C15 and C16": "1 H at 1.08 Å and 2 C at 1.37 to 1.41 Å (C–C–C 113 to 121°)", "C4, C7, C11 and C12": "1 O at 1.36 to 1.37 Å and 2 C at 1.37 to 1.45 Å", "C6": "2 H at 1.09 Å (112° apart) and 2 O at 1.43 and 1.44 Å (O–C–O 107°)", "C8": "2 H at 1.09 Å (108° apart), 1 C at 1.52 Å and 1 S at 1.83 Å (C–C–S 112°)", "C9": "1 F at 1.35 Å and 2 C at 1.38 Å", "C10 and C13": "3 C at 1.40 to 1.45 Å", "C17": "2 C at 1.38 and 1.44 Å (108° apart) and 1 S at 1.77 Å", "H1, H2, H3, H4, H5, H6, H7, H8, H9, H10, H11, H12 and H13": "1 C at 1.08 to 1.09 Å", "O1, O2 and O3": "2 C at 1.36 to 1.44 Å (106 to 108° apart)", "O4": "1 S at 1.50 Å", "S": "1 O at 1.50 Å and 2 C at 1.77 and 1.83 Å", "F": "1 C at 1.35 Å"}, "lowest_mixture_of_other_formulas": [{"formula": "C", "share_of_atoms": 0.444}, {"formula": "H2O", "space_group": "R-3", "share_of_atoms": 0.25, "formation_energy_eV_per_atom": -1.067, "structure_is_from": "the Materials Project"}, {"formula": "CH4", "space_group": "I-43m", "share_of_atoms": 0.139, "formation_energy_eV_per_atom": -0.258, "structure_is_from": "the Materials Project"}, {"formula": "(H3O)F", "space_group": "Pnma", "share_of_atoms": 0.139, "formation_energy_eV_per_atom": -1.363, "structure_is_from": "the Materials Project"}, {"formula": "S", "share_of_atoms": 0.028}], "energy_above_that_mixture_meV_per_atom": 278}, "structure": {"cell": {"a": 6.966, "b": 9.469, "c": 10.525, "alpha": 92.81, "beta": 96.46, "gamma": 104.61}, "sites": [["C", "2i", 0.0964, 0.3706, 0.3945], ["C", "2i", 0.1689, 0.748, 0.312], ["C", "2i", 0.1946, 0.0958, 0.8586], ["C", "2i", 0.2008, 0.7392, 0.1856], ["C", "2i", 0.2099, 0.0411, 0.7367], ["C", "2i", 0.2349, 0.6609, 0.9876], ["C", "2i", 0.229, 0.8902, 0.3692], ["C", "2i", 0.2437, 0.3592, 0.3013], ["C", "2i", 0.2529, 0.2456, 0.8875], ["C", "2i", 0.2797, 0.1358, 0.6436], ["C", "2i", 0.2894, 0.0765, 0.5158], ["C", "2i", 0.2865, 0.8613, 0.122], ["C", "2i", 0.3155, 0.0144, 0.3084], ["C", "2i", 0.3262, 0.3428, 0.7999], ["C", "2i", 0.3377, 0.2868, 0.6777], ["C", "2i", 0.3475, 0.0015, 0.179], ["C", "2i", 0.3537, 0.1337, 0.4053], ["H", "2i", 0.0394, 0.6104, 0.6564], ["H", "2i", 0.0504, 0.2691, 0.4407], ["H", "2i", 0.1001, 0.6546, 0.3612], ["H", "2i", 0.122, 0.6196, 0.905], ["H", "2i", 0.1608, 0.4598, 0.4689], ["H", "2i", 0.1405, 0.0232, 0.9304], ["H", "2i", 0.1706, 0.9238, 0.714], ["H", "2i", 0.1815, 0.2736, 0.2236], ["H", "2i", 0.3004, 0.4624, 0.2591], ["H", "2i", 0.3675, 0.6199, 0.9822], ["H", "2i", 0.3676, 0.46, 0.8239], ["H", "2i", 0.392, 0.3624, 0.6079], ["H", "2i", 0.4199, 0.094, 0.1299], ["O", "2i", 0.1512, 0.6167, 0.1027], ["O", "2i", 0.2121, 0.9278, 0.4933], ["O", "2i", 0.2924, 0.8172, -0.0031], ["O", "2i", 0.3982, 0.6853, 0.7215], ["S", "2i", 0.4678, 0.3173, 0.3799], ["F", "2i", 0.2364, 0.3, 1.006]], "relaxed_in": "r²SCAN+rVV10", "before_relaxation": {"source": "a measured one from the Crystallography Open Database", "space_group": "P-1", "cell": {"a": 7.108, "b": 9.631, "c": 10.708, "alpha": 93.2, "beta": 95.51, "gamma": 105.42}, "sites": [["C", "2i", 0.0961, 0.3654, 0.3865], ["C", "2i", 0.1741, 0.7525, 0.3127], ["C", "2i", 0.1988, 0.094, 0.8523], ["C", "2i", 0.2059, 0.7442, 0.1887], ["C", "2i", 0.2137, 0.0418, 0.7314], ["C", "2i", 0.2296, 0.6675, 0.9912], ["C", "2i", 0.2321, 0.8939, 0.3688], ["C", "2i", 0.2472, 0.3542, 0.2981], ["C", "2i", 0.2521, 0.2409, 0.881], ["C", "2i", 0.279, 0.1367, 0.6402], ["C", "2i", 0.2892, 0.0787, 0.5126], ["C", "2i", 0.2894, 0.8649, 0.1257], ["C", "2i", 0.3161, 0.0161, 0.3088], ["C", "2i", 0.3197, 0.3385, 0.7955], ["C", "2i", 0.3316, 0.2852, 0.6745], ["C", "2i", 0.3485, 0.0036, 0.1811], ["C", "2i", 0.3521, 0.1352, 0.4045], ["H", "2i", 0.0163, 0.6173, 0.6604], ["H", "2i", 0.0565, 0.2767, 0.4259], ["H", "2i", 0.1196, 0.6723, 0.3551], ["H", "2i", 0.123, 0.6363, 0.9234], ["H", "2i", 0.1527, 0.4437, 0.4499], ["H", "2i", 0.1538, 0.031, 0.9125], ["H", "2i", 0.1799, 0.9425, 0.7104], ["H", "2i", 0.188, 0.2774, 0.2322], ["H", "2i", 0.2871, 0.444, 0.2586], ["H", "2i", 0.334, 0.6251, 0.9719], ["H", "2i", 0.3563, 0.4374, 0.8183], ["H", "2i", 0.3754, 0.3495, 0.6151], ["H", "2i", 0.4051, 0.0828, 0.1382], ["O", "2i", 0.1617, 0.6214, 0.1079], ["O", "2i", 0.2143, 0.9306, 0.4918], ["O", "2i", 0.3003, 0.8206, 0.0027], ["O", "2i", 0.3968, 0.682, 0.7151], ["S", "2i", 0.4626, 0.3176, 0.38], ["F", "2i", 0.2372, 0.2931, 0.9995]]}}, "measured": ["Measured at 173 K: a = 7.108 Å, b = 9.631 Å, c = 10.708 Å, α = 93.20°, β = 95.51° and γ = 105.42° (Choi et al., Acta Crystallographica E, 2010; COD 2226114). The relaxed volume is 5.1% smaller. In the measured cell, the relaxed fractional coordinates put every atom but H within 0.10 Å of its measured place, and every H within 0.28 Å. A measured place of H is often rough, above all where it was found with X-rays, which hardly see H and put it too near the atom that it is bonded to."], "notes_on_the_results": {"notes": ["DFT reaches this structure both by itself and after a learned potential has taken the relaxation's first steps. No distortion of lower symmetry was looked for, except any that an order of spins or orbitals brings, so the crystal may be unstable against one.", "Its volume ends 5% smaller than in the measured structure from which it began. The calculation leaves out thermal and zero-point expansion.", "The strongest bonds, judged by their lengths, form separate C₁₇H₁₃O₄SF groups, and the shortest contact between those is H–H at 2.20 Å. Between atoms other than H it is O–F at 3.11 Å.", "No moments survive from a start with parallel spins.", "The band gap is indirect, from the zone-boundary point k = (0.5, −0.5, 0) to Γ. The least direct gap lies at the zone-boundary point k = (0.5, −0.5, 0). Here k is in the reciprocal axes of the conventional cell."]}, "run_times": {"relaxation_and_ground_state": ["The learned potential PET-MAD, first guess at the structure, which DFT may not use (72 atoms): 61 s on 4 vCPUs (AMD EPYC).", "r²SCAN+rVV10 single point, 2 runs (72 atoms, 18 k-points, spin-polarised): 13 to 40 s each on 16 vCPUs.", "r²SCAN+rVV10 relaxation, 5 runs (72 atoms): from 24 s (18 k-points, 2 steps) to 68 s (72 k-points, 2 steps) on 16 vCPUs (Intel Xeon), summing to 3.9 min.", "r²SCAN+rVV10 single point with band energies, 3 runs (72 atoms, 18 k-points): from 21 s (bands at 15 k-points) to 86 s (bands at 95 k-points) on 16 vCPUs (Intel Xeon), summing to 2.2 min.", "Together these used 1.9 vCPU-hours."]}}